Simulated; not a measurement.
{"material": "amorphous TiO₂", "defect": "interstitial K", "method": "These results are calculated by density functional theory, in the hybrid HSE06 unless a key names another functional. The film is modelled by 6 periodic cells, with no surface, which were chosen from 8 for a low energy and a wide gap. First the learned potential PET-MAD-S 1.6 quenched them from the melt at about 50 K/ps, with springs to keep hot anions from pairing. r²SCAN then aged each by keeping whichever of over 100 local disturbances lowered it, and r²SCAN+rVV10 relaxed it to zero stress. Plain r²SCAN then relaxed its atoms once more. Each site is a random hollow of a cell. The film only relaxes about the defect, and isn't melted or annealed with it, so an impurity that was there during growth may be bonded otherwise. The search can move the defect by a bond or more, and to another place at each charge. Our plane-wave PAW DFT code relaxed each charge at fixed volume and spin, first in r²SCAN (500 eV) from distorted starts and from the neighbouring charges' structures, and then in HSE06 (450 eV) from the best of those, at Γ. Spin–orbit coupling and zero-point motion are left out. Charged cells have Kumagai and Oba's correction, and vertical levels that of Gake et al., both in our own code, with the film's dielectric constants from perturbation theory in r²SCAN, at Γ in one to three of its cells.", "known_error": "In our tests, mostly on vacancies, H and main-group guests in oxides and nitrides, a site's thermodynamic level in HSE06 moved by 0.05 eV in VASP at the same structures (root mean square), by 0.2 in a cell four times as large, and by 0.2 with 60% more starts, which moved a mean of six sites by 0.1. Most hardly moved, and a few by 1 eV or more. Those starts moved HSE06's vertical levels by 0.4 eV, and formation energies in both HSE06 and r²SCAN by 0.2, apart from two sites in Si₃N₄. Where we compared them, HSE06's gaps of such cells lay from about 1.5 eV under measured ones (SiO₂ and AlN) to about 1 over (Nb₂O₅), so whether a level near an edge is in a real film's gap isn't settled.", "check_against_measurements": "In HSE06, eleven vertical levels in amorphous oxides were 0.9 eV from measured absorption, photoemission and detrapping energies (root mean square), which misses our bar of 0.6, though an absorption also has the attraction that these leave out. The error in a change was 1.2 eV, against 2.1 for predicting none. HSE06's thermodynamic levels in two silicate glasses failed against redox potentials in melts: under 80% of pairs were in order, and changes were worse than predicting none. A melt compensates each charge and these cells don't, and the errors follow the defect's charge, by about 1 eV for each unit.", "definitions": "A level is the Fermi level at which two relaxed charges are equal in energy, whatever barrier lies between them. A vertical level keeps the atoms of its first charge, and has no attraction between electron and hole. Each method's edges are its own highest filled and lowest empty levels of the same cell with nothing added. They can be tail states, and they and the film's own traps can lie on the miscoordinated atoms that a fast quench leaves. U is the level at which a charge gains an electron less that at which it loses one. It is given only at sites where every carrier is on or beside the defect, and the spin on the K changes in both steps with no bond between anions made or broken, so its mean needn't be the difference of the mean levels. A carrier counts as spread if under about half of it lies in a sphere of 15 atoms' volume. So small a cell can't hold a shallow, hydrogen-like state. A state with no unpaired electron is spin-restricted. Each method has its own state of each charge, which is the lowest that it found, except that one with a spread carrier has to be 0.7 eV lower to count, and one with a carrier trapped elsewhere 0.5 eV. Charges that weren't tried can be lower, as the film itself can trap further carriers. A bond is any contact within 0.45 Å of the covalent radii's sum that no third atom bridges at over 80°. Formation energies have the Fermi level at the method's own valence edge, and exchange atoms with bcc K. They leave out what the glass itself gained, where undoing the defect shows a gain. If the K held all the change, its formal valence would be the charge. An atom's spin or share is that in its Voronoi cell.", "charges_tried": ["+1", "0"], "site": "5 of 6", "place_angstrom": [8.76, 3.32, 10.35], "the_host_cells_atoms_by_number_of_bonds_in_r2scan": {"O": {"2": 16, "3": 49, "4": 7}, "Ti": {"5": 12, "6": 21, "7": 3}}, "structure_before_relaxing_made_from_the_r2scan_host": {"lattice_angstrom": [[10.598, 0.088, -0.123], [0.089, 10.547, -0.091], [-0.128, -0.089, 11.126]], "positions_angstrom": {"O1": [3.13, 9.48, 5.54], "O2": [3.75, 8.34, 9.42], "O3": [0.63, 1.91, 8.08], "O4": [7.34, 2.26, 3.4], "O5": [7.53, 2.37, 9.15], "O6": [6.27, 10.16, 5.37], "O7": [8.81, 9.53, 0.02], "O8": [8.12, 7.13, 4.63], "O9": [8.92, 0.26, 5.01], "O10": [9.63, 1.46, 10.42], "O11": [5.44, 4.07, 9.72], "O12": [1.95, 5.38, 2.14], "O13": [6.67, 7.08, 6.96], "O14": [5.39, 8.2, 3.67], "O15": [3.64, 4.04, 0.66], "O16": [0.79, 0.66, 3.8], "O17": [9.02, 5.43, 6.49], "O18": [6.1, 1.52, 6.97], "O19": [10.34, 7.64, 5.94], "O20": [7.91, 5.31, 10.35], "O21": [2.17, 3.1, 3.22], "O22": [5.11, 6.12, 11.08], "O23": [2.23, 6.89, 5.01], "O24": [5.13, 3.42, 3.04], "O25": [3.52, 4.98, 4.67], "O26": [7.21, 5.79, 2.03], "O27": [8.35, 9.03, 6.47], "O28": [0.64, 10.0, 6.58], "O29": [6.01, 10.56, 2.42], "O30": [3.5, 0.93, 7.66], "O31": [9.66, 4.08, 8.82], "O32": [0.9, 4.98, 6.38], "O33": [2.56, 6.31, 10.87], "O34": [4.18, 6.16, 2.51], "O35": [1.37, 2.35, 0.89], "O36": [4.38, 1.67, 1.07], "O37": [5.25, 1.43, 9.38], "O38": [9.12, 7.21, 8.45], "O39": [0.69, 5.95, 9.11], "O40": [3.6, 5.98, 8.48], "O41": [7.16, 1.04, 0.64], "O42": [3.0, 0.09, 2.86], "O43": [9.89, 7.13, 0.0], "O44": [0.43, 8.78, 4.14], "O45": [6.05, 5.76, 4.3], "O46": [0.76, 10.27, 1.14], "O47": [2.78, 3.23, 9.5], "O48": [1.81, 7.35, 7.38], "O49": [5.58, 9.85, 10.35], "O50": [8.08, 4.43, 4.51], "O51": [7.53, 10.13, 8.44], "O52": [6.28, 7.63, 9.26], "O53": [3.29, 3.84, 7.0], "O54": [4.33, 6.8, 6.23], "O55": [10.52, 4.6, 0.42], "O56": [8.95, 1.49, 7.19], "O57": [2.75, 0.55, 10.2], "O58": [6.61, 8.27, 1.22], "O59": [4.0, 8.55, 0.94], "O60": [9.91, 2.73, 2.27], "O61": [2.97, 8.24, 3.13], "O62": [1.12, 8.0, 1.58], "O63": [0.93, 8.61, 9.83], "O64": [8.27, 8.79, 3.0], "O65": [1.73, 1.91, 5.9], "O66": [6.5, 4.29, 7.0], "O67": [9.08, 0.44, 2.24], "O68": [4.9, 9.3, 7.54], "O69": [9.97, 2.68, 5.0], "O70": [6.81, 3.5, 1.24], "O71": [4.1, 1.34, 4.84], "O72": [-0.13, 4.94, 3.57], "Ti73": [7.53, 0.26, 6.55], "Ti74": [-0.62, 4.42, 5.19], "Ti75": [2.81, 5.58, 6.51], "Ti76": [0.62, 4.04, 2.14], "Ti77": [2.39, 1.54, 4.17], "Ti78": [2.83, 2.16, 11.14], "Ti79": [10.36, 1.41, 0.96], "Ti80": [6.63, 4.93, 0.08], "Ti81": [4.56, 0.14, 6.1], "Ti82": [7.0, 7.32, 3.13], "Ti83": [5.91, 1.85, 1.92], "Ti84": [4.88, 7.5, 7.9], "Ti85": [9.0, 1.65, 3.63], "Ti86": [9.2, 8.66, 4.8], "Ti87": [9.77, 5.48, 10.18], "Ti88": [9.52, 2.36, 8.8], "Ti89": [4.16, 10.36, 9.14], "Ti90": [2.43, 2.4, 7.66], "Ti91": [1.58, 8.54, 5.8], "Ti92": [3.72, 4.79, 10.17], "Ti93": [6.8, 0.66, 9.95], "Ti94": [6.84, 4.29, 3.14], "Ti95": [7.78, 9.87, 1.47], "Ti96": [1.46, 9.57, 2.8], "Ti97": [2.67, 6.98, 1.54], "Ti98": [10.57, 8.75, 0.02], "Ti99": [10.46, 6.39, 7.28], "Ti100": [7.19, 5.58, 5.88], "Ti101": [4.5, 9.42, 2.48], "Ti102": [0.01, 1.09, 6.36], "Ti103": [2.07, 7.3, 9.3], "Ti104": [7.72, 8.19, 8.07], "Ti105": [3.97, 6.92, 4.31], "Ti106": [6.11, 2.94, 8.19], "Ti107": [3.55, 4.41, 2.94], "Ti108": [5.35, 7.99, 10.91], "K109": [8.76, 3.32, 10.35]}}, "gap_in_hse06_ev": 4.22, "gap_in_r2scan_ev": 2.98, "levels": [{"charges": "+1/0", "above_valence_edge_in_hse06_ev": 3.51, "below_conduction_edge_in_hse06_ev": 0.71, "above_valence_edge_in_r2scan_ev": 2.88, "notes_on_hse06": ["Here a carrier lies mainly on the film's atoms beyond the defect's first neighbours at charge 0, in a trap that the film has anyway or that the defect made."]}], "states_in_hse06": [{"charge": "+1", "unpaired_electrons": 0, "lowest_of_the_charges_tried_at_fermi_levels": "below 3.51 eV", "formation_energy_in_r2scan_ev": -2.66, "correction_included_in_hse06_ev": 0.26, "bonds_of_the_added_K": "O at 2.35, O at 2.48, O at 2.53, O at 2.53, O at 2.56, O at 2.58, O at 2.60, O at 2.95, O at 2.96 Å", "unpaired_electrons_tried_in_either_method": [0], "starts": {"HSE06": 2, "r²SCAN": 8}, "largest_force_ev_per_angstrom": 0.023, "relaxed_positions_of_atoms_that_moved_over_0.15_angstrom": {"O1": [3.06, 9.39, 5.43], "O4": [7.51, 2.42, 3.16], "O5": [7.63, 2.28, 9.27], "O6": [6.21, 10.21, 5.52], "O10": [9.89, 1.28, 10.49], "O18": [6.44, 1.79, 6.93], "O22": [5.02, 6.25, 11.07], "O24": [5.13, 3.35, 3.2], "O29": [5.98, 10.67, 2.55], "O31": [9.71, 3.88, 9.09], "O46": [0.92, 10.13, 1.16], "O56": [9.07, 1.37, 7.28], "O58": [6.43, 8.46, 1.28], "O60": [10.18, 2.63, 2.34], "O66": [6.5, 4.43, 7.09], "O70": [6.43, 3.7, 1.25], "Ti79": [10.67, 1.28, 1.04], "Ti80": [6.49, 5.1, 0.06], "Ti81": [4.36, -0.04, 6.04], "Ti88": [9.67, 2.18, 8.87], "Ti96": [1.56, 9.46, 2.84], "Ti106": [6.27, 2.98, 8.22], "K109": [8.45, 3.02, 11.62]}}, {"charge": "0", "unpaired_electrons": 1, "carriers": "some trapped elsewhere in the film", "lowest_of_the_charges_tried_at_fermi_levels": "above 3.51 eV", "formation_energy_in_r2scan_ev": 0.22, "bonds_of_the_added_K": "O at 2.35, O at 2.48, O at 2.53, O at 2.54, O at 2.55, O at 2.58, O at 2.60, O at 2.94, O at 2.99 Å", "atoms_with_most_spin": [{"atom": "Ti94", "spin": 0.82, "from_the_added_atom_angstrom": 3.5, "bonds": "O at 1.94, O at 2.01, O at 2.05, O at 2.10, O at 2.11, O at 2.12 Å"}], "other_minima": [{"uncorrected_energy_over_this_in_hse06_ev": 0.12, "unpaired_electrons": 1}], "unpaired_electrons_tried_in_either_method": [1], "starts": {"HSE06": 3, "r²SCAN": 15}, "largest_force_ev_per_angstrom": 0.024, "relaxed_positions_of_atoms_that_moved_over_0.15_angstrom": {"O1": [3.07, 9.37, 5.41], "O4": [7.52, 2.37, 3.16], "O5": [7.66, 2.29, 9.27], "O6": [6.22, 10.23, 5.53], "O10": [9.91, 1.26, 10.5], "O18": [6.51, 1.82, 6.93], "O20": [7.97, 5.24, 10.47], "O22": [5.03, 6.26, 11.05], "O24": [5.04, 3.22, 3.13], "O29": [5.98, 10.69, 2.54], "O30": [3.58, 0.91, 7.52], "O31": [9.75, 3.86, 9.09], "O35": [1.55, 2.31, 0.88], "O37": [5.28, 1.51, 9.23], "O45": [6.04, 5.91, 4.37], "O46": [0.95, 10.12, 1.16], "O49": [5.47, 9.93, 10.28], "O56": [9.1, 1.35, 7.29], "O57": [2.74, 0.6, 10.03], "O58": [6.41, 8.5, 1.26], "O60": [10.2, 2.62, 2.34], "O66": [6.48, 4.46, 7.1], "O70": [6.42, 3.69, 1.19], "Ti76": [0.7, 4.09, 2.28], "Ti79": [10.7, 1.27, 1.04], "Ti80": [6.55, 5.17, 0.15], "Ti81": [4.37, -0.06, 6.02], "Ti88": [9.7, 2.16, 8.88], "Ti96": [1.59, 9.45, 2.84], "Ti106": [6.3, 3.01, 8.23], "Ti108": [5.24, 8.12, 10.86], "K109": [8.46, 3.0, 11.64]}}]}